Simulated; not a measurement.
{"formula": "K3Ho(PO4)2", "space_group": "P2_1/m", "property": "refractive index and optical absorption", "method": {"name": "r²SCAN by independent particles, moved to HSE06's gap, without excitons, local fields, phonons or spin–orbit coupling", "program": "our DFT code"}, "notes": ["The 4f electrons of Ho are held in the core, so every transition from or to them is missing, and the real crystal can absorb light below these onsets.", "The onsets share the error of HSE06's gap. In our tests on 19 crystals other than halides to which it gave over 6 eV, HSE06 missed the measured gap, mostly an edge of absorption, by 0.65 eV on average, and was usually too narrow.", "The remaining notes are on the crystal's structure and ground state.", "Ho is calculated as trivalent, with its 4f electrons held in the core, so their moment and levels are left out. Its PAW file is pslibrary's, regenerated with an added f projector that was set by agreement with VASP.", "The gap in r²SCAN is usually too narrow, but the 4f levels that are left out, above all Pr's and Tb's, can really lie inside a wide gap, and make the real one narrower still."], "values": {"refractive_index_at_long_wavelengths": 1.64, "electronic_permittivity": 2.68, "refractive_index_at_589_nm": 1.65, "refractive_index_at_589_nm_by_polarisation": {"at 20° from a": 1.65, "along b": 1.65, "at 21° from c": 1.66}, "birefringence_at_long_wavelengths": 0.013, "birefringence_at_589_nm": 0.013, "abbe_number": 73, "onset_of_direct_absorption_at_1_per_μm_eV": 7.56, "onset_above_band_gap_eV": 0.52, "onset_of_direct_absorption_at_10_per_μm_eV": 7.95, "direct_absorption_at_589_nm_per_μm": 0, "efficiency_of_an_ideal_solar_cell_0.5_μm_thick_by_direct_absorption_percent": 0.0}, "structure": {"cell": {"a": 7.363, "b": 5.608, "c": 9.327, "beta": 90.79}, "sites": [["K", "2e", 0.0041, 0.25, 0.1909], ["K", "2e", 0.2975, 0.25, 0.9192], ["K", "2e", 0.8652, 0.25, 0.5884], ["Ho", "2e", 0.5066, 0.25, 0.2888], ["P", "2e", 0.316, 0.25, 0.5729], ["P", "2e", 0.728, 0.25, 0.9096], ["O", "2e", 0.2171, 0.25, 0.4253], ["O", "2e", 0.5193, 0.25, 0.5391], ["O", "2e", 0.6697, 0.25, 0.0682], ["O", "2e", 0.9344, 0.25, 0.8971], ["O", "4f", 0.2646, 0.0257, 0.66], ["O", "4f", 0.3505, 0.5256, 0.166]], "relaxed_in": "r²SCAN", "starting_structure": "a calculated one from the Materials Project"}, "ground_state": {"method": "r²SCAN", "program": "our DFT code", "energy_above_hull_meV_per_atom": 0, "magnetic_order_without_4f_moments": "none"}, "notes_on_the_results": {"notes": ["Every transition is moved up by 1.05 eV, which makes the least direct gap 7.11 eV, as in HSE06. The band gap in HSE06 is 7.04 eV, and without phonons nothing is absorbed between the two.", "The transition across r²SCAN's least direct gap, at Γ, is weak: its Kane energy 2|p|²/m is 0.08 eV, as a mean over polarisations. That is summed over the 3 transitions within about 0.03 eV of the lowest. The first transition at that point whose mean Kane energy is 1 eV or more lies 1.35 eV higher.", "Direct absorption that is under 1 per μm, but can still matter in a thick piece, begins at the least direct gap of 7.11 eV.", "Some polarisation reaches 1 per μm at 7.44 eV, and at 7.78 eV all of them do, a spread of 0.35 eV. The first polarisation lies along b and the last at 18° from c, 90° apart.", "Up to 14 eV, the mean ε₂, smoothed, has peaks of 1.8 at 8.5 eV and 3.2 at 10.8 eV."], "on_the_method": {"known_error": "We have no test with 4f electrons held in the core, and in our tests on 54 other crystals with direct gaps over 1.2 eV, it missed the refractive index measured below the gap by 3% on average."}}, "run_times": {"this_property": ["Our DFT code, HSE06 single point with band energies (28 atoms, 18 k-points, bands at 7 k-points): 3.4 min on 16 vCPUs (AMD EPYC).", "Our DFT code, r²SCAN single point with independent-particle optics (28 atoms, 48 k-points, 99 empty bands): 12 min on 4 vCPUs (AMD EPYC).", "Our DFT code, r²SCAN single point with independent-particle optics (28 atoms, 48 k-points, 1 k-point for the optics, 67 empty bands): 14 s on 16 vCPUs (AMD EPYC).", "Together these used 1.8 vCPU-hours."]}}